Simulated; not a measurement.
{"formula": "LaGaTeO6", "space_group": "P-31c", "property": "effective masses", "method": {"name": "r²SCAN without spin–orbit coupling or phonons, as the bare bands' conductivity masses, averaged over each edge's carriers at 300 K", "program": "The DFT code and BoltzTraP2 26.3.1", "known_error": "We have no test on bands as narrow as its holes', whose masses depend strongly on the functional, and whose real carriers often hop as small polarons, while in our tests the electrons' masses of 12 semiconductors were 8% off HSE06's."}, "notes": ["A carrier's mass is the harmonic mean over directions.", "The distance to the next band is the least at one k-point, among the states within 0.1 eV of the edge.", "Coordinates of k are in the reciprocal axes of the conventional cell.", "The remaining notes are on the crystal's structure and ground state.", "The gap in r²SCAN is typically 20 to 30% too narrow, by our tests."], "values": {"electron_mass_mₑ": 0.62, "electron_masses_by_direction_mₑ": {"in the ab plane": 0.57, "along c": 0.75}, "electron_density_of_states_mass_mₑ": 0.6, "effective_density_of_conduction_states_at_300_K_per_cm3": 1.2e+19, "conduction_bottom_at": "Γ", "distance_to_the_next_conduction_band_eV": 0.43, "hole_mass_mₑ": 4.1, "hole_masses_by_direction_mₑ": {"in the ab plane": 4.5, "along c": 3.5}, "hole_density_of_states_mass_mₑ": 11, "effective_density_of_valence_states_at_300_K_per_cm3": 9.5e+20, "valence_top_at": "near k = (0.16, 0.16, 0.28)", "distance_to_the_next_valence_band_eV": 0.0}, "structure": {"cell": {"a": 5.154, "c": 10.475}, "sites": [["La", "2b", 0, 0, 0], ["Ga", "2c", "1/3", "2/3", 0.25], ["Te", "2d", "2/3", "1/3", 0.25], ["O", "12i", 0.0083, 0.3773, 0.646]], "relaxed_in": "r²SCAN", "starting_structure": "a calculated one from the Alexandria database"}, "ground_state": {"method": "r²SCAN", "program": "dft", "energy_above_hull_meV_per_atom": 0, "magnetic_order": "none"}, "run_times": {"this_property": ["r²SCAN single point with band energies, 2 runs (18 atoms, 48 k-points): 10 s (bands at 1 k-point) and 15 s (bands at 35 k-points) on 4 vCPUs (AMD EPYC).", "r²SCAN single point with band energies, 4 runs (18 atoms, 48 k-points): from 17 s (bands at 214 k-points) to 23 s (bands at 320 k-points) on 16 vCPUs (AMD EPYC), summing to 75 s.", "BoltzTraP2, band interpolation and Boltzmann transport (18 atoms, 8 bands, 432 irreducible k-points): 9 s on 4 vCPUs (AMD EPYC).", "Together these used 22 vCPU-minutes."]}}